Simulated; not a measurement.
{"formula": "BaMgAsF", "space_group": "P4/nmm", "property": "point defect", "of": {"defect": "Al on Mg's site"}, "method": {"name": "HSE06 supercell at one k-point, with the atoms held where r²SCAN left them after a search in PBEsol, and corrected for its size", "program": "VASP 6.6.1, with our DFT code for the band gap and the permittivities, and pydefect 0.10.1 for the correction"}, "notes": ["Charges from +1 to −1 were calculated, in a supercell of 48 atoms whose images lie 9.8 Å apart. There, at one mean-value k-point, away from Γ, VASP relaxed ten defect structures with PBEsol, and then, with r²SCAN, the best at each charge that the defect held. A relaxation stops, often at its first step in the second functional, once it is predicted to gain under 4 meV more in the first or 8 meV in the second, and that gain is counted. One that runs out of steps may have up to 50 meV left. The size correction (after Kumagai and Oba) uses a static permittivity of 13.1 to 13.7 by axis.", "Only the nearest neighbours are listed, so longer bonds may be left out.", "A shallow level's depth isn't the hybrid's own, since the model takes its mass and permittivity from the study in r²SCAN.", "The remaining notes are on the crystal's structure and ground state.", "The gap in r²SCAN is typically 20 to 30% too narrow, by our tests."], "caution": "Some of these results are doubtful; see the notes after them.", "structure": {"origin_choice": 2, "cell": {"a": 4.397, "c": 9.608}, "sites": [["Ba", "2c", 0.25, 0.25, 0.346], ["Mg", "2a", 0.75, 0.25, 0], ["As", "2c", 0.25, 0.25, 0.8401], ["F", "2b", 0.75, 0.25, 0.5]], "relaxed_in": "r²SCAN", "starting_structure": "a calculated one, made by putting other elements into a structure from the Materials Project or the Crystallography Open Database and relaxing it with the learned potential PET-OMat"}, "values": {"host_band_gap_eV": 2.2, "stable_charges": [1, 0], "transition_levels": [{"charges": "+1/0", "above_valence_band_eV": 2.17, "below_conduction_band_eV": 0.03, "kind": "shallow donor"}]}, "ground_state": {"method": "r²SCAN", "program": "our DFT code", "energy_above_hull_meV_per_atom": 0, "magnetic_order": "none"}, "notes_on_the_results": {"notes": ["VASP then ran HSE06 on two of the defect's structures and on the perfect cell, with the atoms held. Those are the states that were stable in r²SCAN or might become so, and the hybrid hasn't tested any other charge. The valence-band top is the perfect cell's highest level, moved by r²SCAN's step from its k-point to the true top, and the gap of 2.2 eV is HSE06's by our DFT code.", "As the Fermi level rises through the gap, the defect's charge goes from +1 to 0. (+1/0) is shallow: no deeper state of its electron was found, and a hydrogen-like model with a calculated band mass of 0.45 free-electron masses binds it by roughly 0.034 eV. No negative state was found to be stable in the gap.", "Counting from the valence-band top, the study from r²SCAN's energies, in the same gap, has (+1/0) shallow, about 0.034 eV from the conduction-band bottom by a hydrogen-like model.", "At a charge of +1, it has 4 As at 2.54 Å and 4 Mg at 3.13 Å, where Mg had 4 As at 2.68 Å and 4 Mg at 3.11 Å.", "In HSE06 some of the charge is in a band at a charge of 0, so that state is left out.", "At a charge of −1 the extra electrons spread widely from each of the search's usual starting structures that settled in PBEsol, whose conduction band lies too low. So four distorted starting structures were relaxed again at a k-point where that band lies 0.38 eV higher. None gave a settled structure with those electrons localised in the gap. A DX centre isn't ruled out.", "These further numbers aren't settled. A state at a charge of 0 isn't counted, since some of the charge is in a band. If it is counted, then by HSE06's own states, at +1 and 0, (+1/0) lies 0.10 eV inside the conduction band. The energy of so spread an electron depends on the cell. At its one k-point, the perfect crystal's lowest empty level lies 0.49 eV above the conduction-band bottom, and the electron gains up to 0.12 eV by exchange with itself."], "on_the_method": {"known_error": "Twenty donors' levels were 0.13 eV from measured ones on average, but the eight deeper than 0.1 eV were 0.3 off and the worst 1.2."}}, "run_times": {"this_property": ["Our DFT code, r²SCAN single point (8 atoms, 64 k-points): 8 s on 4 vCPUs (AMD EPYC).", "Our DFT code, HSE06 single point (8 atoms, 64 k-points): 23 s on 16 vCPUs (AMD EPYC).", "Our DFT code, r²SCAN single point with band energies (8 atoms, 147 k-points, bands at 4 k-points): 8 s on 4 vCPUs (AMD EPYC).", "Our DFT code, r²SCAN DFPT Γ-point phonons, permittivity and Born charges with their ground state (8 atoms, 72 k-points, further k-points of its own for the field's response): 32 s on 16 vCPUs (AMD EPYC).", "pydefect, finite-size charge corrections, 10 runs: 3 s each on 4 vCPUs (AMD EPYC), summing to 30 s.", "Its runs, timed or not, include those on the perfect crystal, and the semilocal search for the defect's structures."]}}